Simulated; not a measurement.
{"formula": "CsTeSe3", "space_group": "P2_1/c", "property": "point defect", "of": {"defect": "interstitial H"}, "method": {"name": "HSE06 supercell at one k-point, with the atoms held where r²SCAN+rVV10 left them after a search in PBEsol, and corrected for its size", "program": "VASP 6.6.1, with our DFT code for the band gap and the permittivities, and pydefect 0.10.1 for the correction", "known_error": "This sort of defect wasn't checked systematically, but donors' levels deeper than 0.1 eV were 0.3 eV from measured ones on average, and anion vacancies' 0.5 eV."}, "notes": ["Charges from +1 to −1 were calculated, in a supercell of 60 atoms whose images lie 10.1 Å apart. There, at one mean-value k-point, away from Γ, VASP relaxed twelve defect structures with PBEsol, and then, with r²SCAN+rVV10, the best at each charge that the defect held. A relaxation stops, often at its first step in the second functional, once it is predicted to gain under 4 meV more in the first or 8 meV in the second, and that gain is counted. One that runs out of steps may have up to 50 meV left. The size correction (after Kumagai and Oba) uses a static permittivity of 8 to 23 by axis.", "Only its likeliest places were calculated, so a lower one may have been missed. Only the nearest neighbours are listed, so longer bonds may be left out.", "The remaining notes are on the crystal's structure and ground state.", "Without spin–orbit coupling, a narrow gap in r²SCAN+rVV10 of a compound of Sb, Te, Hg or Tl can be too wide as well as too narrow."], "structure": {"cell": {"a": 7.44, "b": 6.756, "c": 13.426, "beta": 95.66}, "sites": [["Cs", "4e", 0.1384, 0.1104, 0.3568], ["Te", "4e", 0.3762, 0.5663, 0.6246], ["Se", "4e", 0.1151, 0.5975, 0.4678], ["Se", "4e", 0.3469, 0.0059, 0.7095], ["Se", "4e", 0.4528, 0.1982, 0.5798]], "relaxed_in": "r²SCAN+rVV10", "starting_structure": "a calculated one from the Materials Project"}, "values": {"host_band_gap_eV": 1.3, "stable_charges": [1, -1], "transition_levels": [{"charges": "+1/-1", "above_valence_band_eV": 0.45, "below_conduction_band_eV": 0.86}]}, "ground_state": {"method": "r²SCAN+rVV10", "program": "our DFT code", "energy_above_hull_meV_per_atom": 0, "magnetic_order": "none"}, "notes_on_the_results": {"notes": ["VASP then ran HSE06 on four of the defect's structures and on the perfect cell, with the atoms held. Those are the states that were stable in r²SCAN or might become so, and the hybrid hasn't tested any other charge. The valence-band top is the perfect cell's highest level, moved by r²SCAN's step from its k-point to the true top, and the gap of 1.3 eV is HSE06's by our DFT code. These values leave out spin–orbit coupling, which narrows the ground state's gap by 0.02 eV.", "As the Fermi level rises through the gap, the defect's charge goes from +1 to −1. (+1/−1) lies 0.45 eV above the valence-band top and 0.86 eV below the conduction-band bottom. It takes more than one electron at once (negative U), and there the charge 0 lies 0.18 eV higher.", "Counting from the valence-band top, the study from r²SCAN+rVV10's energies, in the same gap, has (+1/−1) at 0.31 eV.", "At a charge of +1, it has 1 Se at 1.51 Å. At a charge of −1, it has 1 Se at 1.48 Å."]}, "run_times": {"this_property": ["Our DFT code, r²SCAN single point (20 atoms, 18 k-points): 13 s on 4 vCPUs (Intel Xeon 6975P-C).", "Our DFT code, r²SCAN single point (20 atoms, 60 k-points): 12 s on 16 vCPUs (AMD EPYC).", "Our DFT code, r²SCAN single point with band energies, 4 runs (20 atoms): from 16 s (18 k-points, bands at 10 k-points) to 97 s (18 k-points, bands at 26 k-points) on 4 vCPUs, summing to 4.0 min.", "Our DFT code, HSE06 single point with band energies (20 atoms, 24 k-points, bands at 3 k-points): 6.1 min on 32 vCPUs (Intel Xeon).", "Our DFT code, r²SCAN DFPT Γ-point phonons, permittivity and Born charges with their ground state (20 atoms, 36 k-points, further k-points of its own for the field's response): 4.0 min on 16 vCPUs (AMD EPYC).", "pydefect, finite-size charge corrections, 39 runs: 2 to 5 s each on 4 vCPUs (AMD EPYC), summing to 2.0 min.", "Its runs, timed or not, include those on the perfect crystal, and the semilocal search for the defect's structures."]}}